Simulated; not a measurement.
{"formula": "Sr2Pt3ZnSi4", "space_group": "P-4m2", "property": "relaxed structure and formation energy", "method": {"name": "r²SCAN", "program": "dft", "known_error": "On alloys and other crystals with few anions or none in our tests, it missed measured formation enthalpies by 0.05 eV per atom and volumes by 1.5% on average. Its competing phases and elements may have used one too. Put on one zero, their energies agreed within 0.13 meV per atom in nine of ten, but about one magnetic run in fifty ended in another state."}, "notes": ["A learned potential took the relaxation's first steps, and DFT finished it. No distortion of lower symmetry was looked for, except any that an order of spins or orbitals brings, so the crystal may be unstable against one.", "The values with spin–orbit coupling rest on a further run, with no atom moved. All the others leave it out.", "The hull is built from a list of measured and predicted phases of these elements, in the same method. Most of those were relaxed by a learned potential and then loosely by DFT, which in a few left the potential's cell as it was.", "In our tests the cohesive energies of 22 transition metals missed by 0.4 eV per atom on average, and a compound carries its elements' errors in proportion.", "The states at the Fermi level are averaged over about 0.1 eV.", "A label such as Pt1 counts that element's sites, in the structure's order.", "The formation energy is relative to fcc Sr (ferromagnetic in r²SCAN, unlike the real metal; the moments lower that metal by about 8 meV per Sr atom), fcc Pt, hcp Zn and diamond Si.", "Our list of phases has no other structure of this formula, so none was compared."], "values": {"formation_energy_eV_per_atom": -0.842, "energy_above_hull_meV_per_atom": 9, "cohesive_energy_eV_per_atom": 4.92, "band_gap_eV": 0.0, "states_at_fermi_level_per_eV_per_atom": 0.36, "unenhanced_sommerfeld_coefficient_mJ_per_K2_per_mol_of_atoms": 0.86, "density_g_per_cm3": 8.47, "volume_Å3_per_atom": 18.4, "magnetic_order": "none", "formation_energy_with_spin_orbit_eV_per_atom": -0.833, "band_gap_with_spin_orbit_eV": 0.0, "states_at_fermi_level_with_spin_orbit_per_eV_per_atom": 0.36, "dimensions_of_bonding": 3, "is_polar": false, "nearest_neighbours_Å": {"Pt–Si": 2.45, "Zn–Si": 2.53, "Sr–Si": 3.24}, "neighbours": {"Sr": "8 Si (4 at 3.24 and 4 at 3.29 Å), 6 Pt (4 at 3.30 and 2 at 3.31 Å) and 2 Zn at 3.31 Å [1 more Si at 3.87 Å]", "Pt1": "4 Si at 2.53 Å, 4 Zn at 3.03 Å and 4 Sr at 3.31 Å", "Pt2": "5 Si (4 at 2.45 and 1 at 2.48 Å) and 4 Sr at 3.30 Å", "Zn": "4 Si at 2.53 Å, 4 Pt at 3.03 Å and 4 Sr at 3.31 Å", "Si1 and Si2": "4 Pt at 2.45 Å, 4 Si at 3.03 Å and 4 Sr at 3.29 Å", "Si3": "3 Pt (1 at 2.48 and 2 at 2.53 Å), 2 Zn at 2.53 Å and 4 Sr at 3.24 Å [1 more Sr at 3.87 Å]"}, "shortest_distances_of_other_pairs_Å": {"Pt–Pt": 3.85}, "lowest_mixture_of_other_formulas": [{"formula": "Sr2Pt3Si5", "space_group": "Ibam", "share_of_atoms": 0.5, "formation_energy_eV_per_atom": -0.847, "structure_is_from": "Alexandria"}, {"formula": "SrPt2Si2", "space_group": "C2/c", "share_of_atoms": 0.289, "formation_energy_eV_per_atom": -1.004, "structure_is_from": "our own calculations"}, {"formula": "Sr4Zn51", "space_group": "R-3", "share_of_atoms": 0.108, "formation_energy_eV_per_atom": -0.219, "structure_is_from": "the Materials Project"}, {"formula": "SrPtSi", "space_group": "P2_13", "share_of_atoms": 0.103, "formation_energy_eV_per_atom": -1.095, "structure_is_from": "the Materials Project"}], "energy_above_that_mixture_meV_per_atom": 9}, "structure": {"cell": {"a": 4.281, "c": 10.04}, "sites": [["Sr", "2g", 0, 0.5, 0.251], ["Pt", "1a", 0, 0, 0], ["Pt", "2g", 0, 0.5, 0.6188], ["Zn", "1b", 0.5, 0.5, 0], ["Si", "1c", 0.5, 0.5, 0.5], ["Si", "1d", 0, 0, 0.5], ["Si", "2g", 0, 0.5, 0.8655]], "relaxed_in": "r²SCAN", "before_relaxation": {"source": "a calculated one from the Alexandria database", "space_group": "P-4m2", "cell": {"a": 4.295, "c": 10.147}, "sites": [["Sr", "2g", 0, 0.5, 0.2509], ["Pt", "1a", 0, 0, 0], ["Pt", "2g", 0, 0.5, 0.6194], ["Zn", "1b", 0.5, 0.5, 0], ["Si", "1c", 0.5, 0.5, 0.5], ["Si", "1d", 0, 0, 0.5], ["Si", "2g", 0, 0.5, 0.8644]]}}, "notes_on_the_results": {"notes": ["The relaxed crystal is itself among the listed phases, one from Alexandria.", "No lower state came from starting with parallel spins."]}, "run_times": {"relaxation_and_ground_state": ["The learned potential PET-MAD, first guess at the structure, which DFT may not use (10 atoms): 16 s on 4 vCPUs (Intel Xeon).", "r²SCAN single point, 5 runs (10 atoms): from 11 s (192 k-points, light settings) to 23 s (486 k-points) on 4 vCPUs (AMD EPYC), summing to 94 s.", "r²SCAN relaxation (10 atoms, 196 k-points, 5 steps): 23 s on 4 vCPUs (AMD EPYC).", "r²SCAN relaxation (10 atoms, 486 k-points, 4 steps): 12 s on 16 vCPUs (AMD EPYC).", "r²SCAN single point with band energies (10 atoms, 256 k-points, bands at 126 k-points): 17 s on 16 vCPUs (AMD EPYC).", "r²SCAN single point with density of states (10 atoms, 147 k-points, 1,176-point k-mesh for the density of states): 18 s on 4 vCPUs (AMD EPYC).", "r²SCAN+SOC single point with density of states (10 atoms, 147 k-points, 1,176-point k-mesh for the density of states): 37 s on 16 vCPUs (AMD EPYC).", "Together these used 28 vCPU-minutes."]}}